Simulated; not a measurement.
{"formula": "PrFe4P12", "space_group": "Im-3", "property": "the elastic constants, and the bulk, shear and Young's moduli", "method": {"name": "small strains, starting from the crystal as relaxed in vdW-DF2", "program": "VASP 6.6.1", "run_in": "vdW-DF2", "as_run": ["VASP strained the relaxed crystal, in vdW-DF2."], "in_general": "The cell is strained slightly along each independent direction, its atoms are relaxed, and the elastic constants are read from the stresses, in the ground state's own method and magnetic order. The moduli are Hill's means for a dense polycrystal at 0 K. They say how a perfect crystal gives at first, and nothing of when it yields or breaks. Our DFT code, VASP or ABINIT gives the forces and stresses, and our own scripts fit the constants to them. Outside our DFT code they also relax the atoms, and they correct VASP's stress for its cutoff.", "caveats": ["Our PAW files hold the 4f electrons of Pr in the core, as those of a trivalent ion, so its 4f moments and levels are left out unless a method treats that shell by name."]}, "notes": ["VASP strained the relaxed crystal, in vdW-DF2."], "values": {"bulk_modulus_in_GPa": 113, "shear_modulus_in_GPa": 97, "Young's_modulus_in_GPa": 226}, "structure": {"cell": {"a": 8.084}, "sites": [["Pr", "2a", 0, 0, 0], ["Fe", "8c", 0.25, 0.25, 0.25], ["P", "24g", 0, 0.148, 0.3526]], "relaxed_in": "vdW-DF2", "starting_structure": "a measured one from the Crystallography Open Database"}, "notes_on_the_results": {"notes": ["Elastic constants in GPa (atoms relaxed under strains of about 2%): C₁₁ = 245, C₁₂ = 46.9, C₄₄ = 95.3.", "A polycrystal, by Hill's mean: bulk modulus 113 GPa, shear modulus 96.8 GPa, Young's modulus 226 GPa, Poisson's ratio 0.17."]}, "run_times": {"this_calculation": ["The learned potential PET-OMat, finite-difference Hessian to precondition DFT's relaxation, 2 runs (17 atoms): 13 to 14 s each on 4 vCPUs (AMD EPYC).", "VASP, vdW-DF2 relaxation in a fixed cell for the elastic constants, 2 runs (17 atoms, 8×8×8 k-mesh, 3 steps): 13 to 14 min each on 32 vCPUs.", "Together these used 15 vCPU-hours."]}}